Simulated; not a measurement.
{"formula": "Ag2HgSnTe3S", "space_group": "Cm", "property": "piezoelectric response", "method": {"name": "r²SCAN+rVV10, from the Berry phases and stresses of strained cells, the Born charges and the vibrations at Γ, at 0 K, with the response to a field in r²SCAN", "program": "dft", "known_error": "In our tests of r²SCAN on three crystals like wurtzite, d₃₃ was 2 to 20% from the measured one, and a soft crystal's coefficients, or those whose electrons' and atoms' parts largely cancel, can be much further off."}, "notes": ["The coefficients are the independent ones of one domain, in Voigt's notation, with x along a and y in the plane of a and b. e is for a held strain, and d for a free crystal.", "The values leave out spin–orbit coupling.", "The remaining notes are on the crystal's structure and ground state.", "The ground state's two gaps alone don't show whether spin–orbit coupling has inverted the bands.", "r²SCAN+rVV10 puts Cu's and Ag's filled d levels too high, so such a compound's gap is typically 0.6 to 1.1 eV too narrow, and can close."], "caution": "Some of these results are doubtful; see the notes after them.", "values": {"largest_longitudinal_e_C_per_m2": null, "largest_longitudinal_d_pC_per_N": null, "largest_shear_d_pC_per_N": null, "size_of_hydrostatic_d_pC_per_N": null, "largest_longitudinal_g_mV_m_per_N": null, "largest_thickness_coupling_k2_percent": null, "largest_shear_thickness_coupling_k2_percent": null, "largest_clamped_film_e31f_C_per_m2": null, "largest_harvesting_figure_GPa": null, "e_C_per_m2": null, "d_pC_per_N": null}, "structure": {"cell": {"a": 8.739, "b": 8.94, "c": 7.628, "beta": 124.69}, "sites": [["Ag", "4b", 0, 0.219, 0], ["Hg", "2a", 0.5279, 0, 0.4713], ["Sn", "2a", 0.0243, 0, 0.4622], ["Te", "2a", 0.6351, 0, 0.1879], ["Te", "4b", 0.1214, 0.2446, 0.7298], ["S", "2a", 0.1451, 0, 0.2423]], "relaxed_in": "r²SCAN+rVV10", "starting_structure": "a calculated one from the Open Quantum Materials Database"}, "ground_state": {"method": "r²SCAN+rVV10", "program": "dft", "energy_above_hull_meV_per_atom": 46, "magnetic_order": "none"}, "notes_on_the_results": {"notes": ["The numbers that follow are only as calculated, and are too unsure to count as results. In r²SCAN+rVV10 the least direct gap is only 0.26 eV, under our limit of 0.3 eV, below which the response to a field may not be converged.", "Piezoelectric stress coefficients, with x along a and y in the plane of a and b: e₁₁ = 0.23, e₁₂ = −0.32, e₁₃ = −0.17, e₁₅ = −0.23, e₂₄ = 0.11, e₂₆ = 0.06, e₃₁ = −0.17, e₃₂ = 0.08, e₃₃ = −0.19 and e₃₅ = 0.01 C/m².", "Elastic constants, with the atoms free and no field: C₁₁ = 58.7, C₁₂ = 25.2, C₁₃ = 35.1, C₂₂ = 63.9, C₂₃ = 35.1, C₃₃ = 48.4, C₄₄ = 16.7, C₅₅ = 19.7, C₆₆ = 7.3, C₁₅ = −2.4, C₂₅ = −1.0, C₃₅ = −2.1 and C₄₆ = −0.2 GPa.", "The longitudinal e is largest in size along (x, y, z) = (−0.90, 0.00, 0.44), at −0.38 C/m². Of that, +0.63 comes from the electrons with the atoms held, and −1.01 from the atoms' shifts.", "A plate's most nearly longitudinal thickness vibration has a coupling k² of up to 1.4%, with the plate's normal along (x, y, z) = (−0.91, 0.00, 0.41). Along it, the static permittivity with the cell held is 16.4, and the stiffness against stretching is 66 GPa. A shear thickness vibration's k² is up to 3.1%, with the normal along (x, y, z) = (0.92, 0.00, 0.39). Its motion is along (x, y, z) = (−0.43, 0.00, 0.90), with an e of 0.27 C/m² in size and a stiffness at zero field of 14.3 GPa. The static permittivity along that normal is 18.7.", "In a film that its substrate holds in the plane, the transverse coefficient e₃₁,f, which is the charge on its faces for a stretch in the plane, is up to 0.48 C/m² in size, with the film's normal along (x, y, z) = (−0.94, 0.00, 0.33). With that normal, e₃₁,f is +0.48 C/m² for a stretch along (x, y, z) = (0.00, 1.00, 0.00), against +0.35 for one across that. Of the +0.48, −0.33 comes from the electrons with the atoms held, and +0.81 from the atoms' shifts. The harvesting figure e₃₁,f²/ε is up to 1.6 GPa, with the normal along (x, y, z) = (−0.93, 0.00, 0.36), where the film's relative permittivity is 16.8.", "In size, the largest longitudinal d is 11.7 pC/N, along (x, y, z) = (−0.96, 0.00, 0.26). The largest voltage coefficient g of a plate with electrodes on its faces, which is d over the free crystal's permittivity, both along its normal, is 74.9 mV m/N, along (x, y, z) = (−0.95, 0.00, 0.31). The largest shear coefficient of any cut is 21.2 pC/N in size, with the field along (x, y, z) = (0.89, 0.00, 0.46), and the shear in a plane that contains the field. The hydrostatic coefficient is too unsure to count as a result, since a small error in the forces would change it by more than a quarter.", "Those oversensitive figures came out as follows: the hydrostatic coefficient 3.6 pC/N."]}, "run_times": {"this_property": ["r²SCAN+rVV10 finite-difference Γ-point phonons with their ground state (8 atoms, 144 k-points): 7.6 min on 16 vCPUs (Intel Xeon).", "r²SCAN DFPT permittivity and Born charges with their ground state (8 atoms, 144 k-points, 900-point k-mesh for the density and further k-points of its own for the field's response): 3.3 min on 16 vCPUs (Intel Xeon).", "r²SCAN+rVV10 single point with Berry-phase polarisation, 9 runs (8 atoms, 384 k-points): 45 s to 1.8 min each on 16 vCPUs (AMD EPYC), summing to 12 min.", "Together these used 6.2 vCPU-hours."]}}